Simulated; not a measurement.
{"formula": "Fe4RuIr3", "space_group": "I4/mmm", "property": "relaxed structure and formation energy", "method": {"name": "r²SCAN", "program": "dft", "known_error": "On magnetic metals in our tests, it missed measured formation enthalpies by 0.08 eV per atom and volumes by 2% on average. Its competing phases and elements may have used any of our builds. Put on one zero, their energies agreed within 0.13 meV per atom in nine of ten, but about one magnetic run in fifty ended in another state."}, "notes": ["A learned potential took the relaxation's first steps, and DFT finished it. No distortion of lower symmetry was looked for, except any that an order of spins or orbitals brings, so the crystal may be unstable against one.", "The values with spin–orbit coupling rest on a further run, with no atom moved and the spins started along c. All the others leave it out.", "The hull is built from a list of measured and predicted phases of these elements, in the same method. Most of those were relaxed by a learned potential and then loosely by DFT, which in a few left the potential's cell as it was.", "In our tests the cohesive energies of 22 transition metals missed by 0.4 eV per atom on average, and a compound carries its elements' errors in proportion.", "The states at the Fermi level are averaged over about 0.1 eV.", "A label such as Ir1 counts that element's sites, in the structure's order.", "The formation energy is relative to ferromagnetic bcc Fe, hcp Ru and fcc Ir.", "Our list of phases has no other structure of this formula, so none was compared.", "r²SCAN puts the magnetic metals Cr, Fe and Co too low in energy beside many of their compounds, so one that has been made can seem unstable, most of all where that element is among its competing phases. In our tests, the formation energies of CoSb, Co₂P, Zr₂Co, HfCo₂, FeGe, FeSi and Cr₃Si lay about 0.1 to 0.2 eV per atom above measured ones, but those of Pt's alloys with Cr or Fe (CrPt₃, FePt, FePt₃ and Fe₃Pt) lay about as far below.", "r²SCAN can give a metal moments that are too large, or that the real one lacks, and can choose the wrong order."], "caution": "Some of these results are doubtful; see the notes after them.", "structure": {"cell": {"a": 4.215, "c": 11.933}, "sites": [["Fe", "8g", 0, 0.5, 0.1236], ["Ru", "2a", 0, 0, 0], ["Ir", "2b", 0, 0, 0.5], ["Ir", "4e", 0, 0, 0.25]], "relaxed_in": "r²SCAN", "before_relaxation": {"source": "a calculated one from the Alexandria database", "space_group": "I4/mmm", "cell": {"a": 3.778, "c": 14.563}, "sites": [["Fe", "8g", 0, 0.5, 0.1243], ["Ru", "2a", 0, 0, 0], ["Ir", "2b", 0, 0, 0.5], ["Ir", "4e", 0, 0, 0.2502]]}}, "values": {"formation_energy_eV_per_atom": -0.159, "energy_above_hull_meV_per_atom": 7, "cohesive_energy_eV_per_atom": 5.95, "band_gap_eV": 0.0, "states_at_fermi_level_per_eV_per_atom": 0.3, "unenhanced_sommerfeld_coefficient_mJ_per_K2_per_mol_of_atoms": 0.71, "density_g_per_cm3": 14.11, "volume_Å3_per_atom": 13.25, "magnetic_order": "antiferromagnetic", "kind_of_order_is_decided_in_this_method": true, "net_moment_μB_per_formula_unit": 0.0, "formation_energy_with_spin_orbit_eV_per_atom": -0.153, "band_gap_with_spin_orbit_eV": 0.0, "states_at_fermi_level_with_spin_orbit_per_eV_per_atom": 0.33, "dimensions_of_bonding": 3, "is_polar": false, "nearest_neighbours_Å": {"Fe–Ir": 2.57, "Fe–Ru": 2.57}, "neighbours": {"Fe": "2 Ru at 2.57 Å, 6 Ir (2 at 2.57 and 4 at 2.59 Å) and 6 Fe (1 at 2.95, 4 at 2.98 and 1 at 3.02 Å)", "Ru": "8 Fe at 2.57 Å and 6 Ir at 2.98 Å", "Ir1": "8 Fe at 2.57 Å, 4 Ru at 2.98 Å and 2 Ir at 2.98 Å", "Ir2": "8 Fe at 2.59 Å, 5 Ir at 2.98 Å and 1 Ru at 2.98 Å"}, "lowest_mixture_of_other_formulas": [{"formula": "FeIr", "space_group": "Pm-3m", "share_of_atoms": 0.625, "formation_energy_eV_per_atom": -0.2, "structure_is_by_analogy": true}, {"formula": "Fe3Ir", "space_group": "P4/mmm", "share_of_atoms": 0.25, "formation_energy_eV_per_atom": -0.164, "structure_is_by_analogy": true}, {"formula": "Ru", "share_of_atoms": 0.125}], "energy_above_that_mixture_meV_per_atom": 7}, "notes_on_the_results": {"notes": ["The crystal's relaxation moved far from the starting structure.", "Its electrons could fill whole bands, but these overlap the next by at least 1.38 eV."]}, "run_times": {"relaxation_and_ground_state": ["The learned potential PET-OMat, first guess at the structure, which DFT may not use (8 atoms): 7 s on 4 vCPUs (Intel Xeon).", "r²SCAN single point (8 atoms, 100 k-points, spin-polarised): 17 s on 4 vCPUs (AMD EPYC).", "r²SCAN relaxation, 4 runs (spin-polarised): from 17 s (8 atoms, 400 k-points, 2 steps) to 44 s (8 atoms, 400 k-points, 12 steps) on 16 vCPUs, summing to 1.8 min.", "r²SCAN single point, 20 runs: from 6 s (8 atoms, 400 k-points, light settings) to 25 s (8 atoms, 512 k-points, spin-polarised, light settings) on 4 vCPUs (AMD EPYC), summing to 4.8 min.", "r²SCAN single point, 6 runs (16 atoms, spin-polarised): from 6 s (196 k-points, light settings) to 41 s (200 k-points, light settings) on 16 vCPUs, summing to 1.7 min.", "r²SCAN single point with band energies (16 atoms, 432 k-points, bands at 121 k-points, spin-polarised): 1.7 min on 16 vCPUs (Intel Xeon).", "r²SCAN single point with density of states (16 atoms, 147 k-points, 1,176-point k-mesh for the density of states, spin-polarised): 19 s on 16 vCPUs (AMD EPYC).", "r²SCAN+SOC single point with density of states (16 atoms, 147 k-points, 1,176-point k-mesh for the density of states): 46 s on 16 vCPUs (AMD EPYC).", "Together these used 2.0 vCPU-hours."]}}